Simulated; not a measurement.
{"formula": "Y2PdZn4Ga3", "space_group": "P-4m2", "property": "Bader charges", "method": {"name": "r²SCAN, with Bader's analysis of the density", "program": "our DFT code", "known_error": "In our tests on over 100 crystals, our DFT code's and VASP's mean charges of an element differed by 0.01 e in the median, and by about 0.3 e at most, in perchlorates, where our DFT code's match a calculation with all the electrons."}, "notes": ["Sites are numbered by element in the order of the structure's list, and are given only where an element's atoms differ by 0.05 e or more.", "A Bader charge is not an oxidation state: in a salt it's usually smaller, and in an alloy it also counts how the atoms share the space.", "Our own script averages the atoms' charges, and gives any maximum of the density on a bond between two like atoms of a non-metal or metalloid to those atoms.", "Electrons between the atoms, as in an electride, count as an atom's unless the density has a maximum there."], "structure": {"cell": {"a": 4.111, "c": 10.603}, "sites": [["Y", "2g", 0, 0.5, 0.2505], ["Pd", "1a", 0, 0, 0], ["Zn", "1c", 0.5, 0.5, 0.5], ["Zn", "1d", 0, 0, 0.5], ["Zn", "2g", 0, 0.5, 0.863], ["Ga", "1b", 0.5, 0.5, 0], ["Ga", "2g", 0, 0.5, 0.6375]], "relaxed_in": "r²SCAN", "starting_structure": "a calculated one from the Alexandria database"}, "values": {"mean_charges_e": {"Y": 1.7, "Pd": -0.88, "Zn": -0.25, "Ga": -0.51}, "charges_of_unlike_sites_e": {"Zn1": -0.18, "Zn2": -0.18, "Zn3": -0.32, "Ga1": -0.14, "Ga2": -0.69}, "mean_basin_volumes_Å3": {"Y": 16.6, "Pd": 21.4, "Zn": 16.6, "Ga": 19.5}}, "ground_state": {"method": "r²SCAN", "program": "our DFT code", "energy_above_hull_meV_per_atom": 53, "magnetic_order": "none"}, "run_times": {"this_property": ["Our DFT code, r²SCAN single point with Bader charges (10 atoms, 486 k-points): 54 s on 4 vCPUs (Intel Xeon)."]}}